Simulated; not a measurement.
{"formula": "Na2SO4", "space_group": "Fddd", "property": "relaxed structure and ground state", "method": {"name": "B3LYP", "program": "dft", "in_general": "The crystal is relaxed with density functional theory in a plane-wave PAW code, using B3LYP, a hybrid functional that was fitted to molecules, with a fifth of exact exchange, with spin. DFT starts from a learned potential's guess (PET-MAD or PET-OMat) where that lies near the starting structure, and from the starting structure too where the guess goes far. A few collinear magnetic orders are tried wherever a moment survives, and the relaxation keeps the starting symmetry unless such an order lowers it. All this is at 0 K, for perfectly ordered crystals, without zero-point energy, spin–orbit coupling, a Hubbard U or long-range dispersion forces. Here r²SCAN relaxes each crystal first and searches its magnetic orders. B3LYP then relaxes it again on a coarser k-mesh, and its energy is corrected to the usual mesh by the change that r²SCAN shows between the two. In HSE06, where we tested it, that leaves an error of about 2 meV per atom in an insulator, and up to 20 in a metal. Where both functionals give a crystal no moments and a gap of over 0.15 eV, and r²SCAN shows that the coarser mesh displaces its structure, that is corrected in the same way."}, "structure": {"origin_choice": 2, "cell": {"a": 5.9, "b": 9.933, "c": 12.359}, "sites": [["Na", "16f", 0.125, 0.4397, 0.125], ["S", "8a", 0.125, 0.125, 0.125], ["O", "32h", 0.0204, 0.2868, 0.4427]], "relaxed_in": "B3LYP", "starting_structure": "a measured one from the Crystallography Open Database", "before_relaxation": {"space_group": "Fddd", "origin_choice": 2, "cell": {"a": 5.868, "b": 9.829, "c": 12.302}, "sites": [["Na", "16f", 0.125, 0.4416, 0.125], ["S", "8a", 0.125, 0.125, 0.125], ["O", "32h", 0.0207, 0.2862, 0.4428]]}}, "values": {"volume_Å3_per_atom": 12.93, "density_g_per_cm3": 2.61, "formation_energy_eV_per_atom": -1.901, "band_gap_eV": 7.17, "least_direct_gap_eV": 7.19, "magnetic_order": "none"}, "measured": ["Measured at an unlisted temperature: a = 5.868 Å, b = 9.829 Å and c = 12.302 Å (Hawthorne and Ferguson, The Canadian Mineralogist 13, 181, 1975; COD 9004092). The relaxed volume is 2.1% larger. In the measured cell, the relaxed fractional coordinates put every atom within 0.02 Å of its measured place."], "notes_on_the_results": {"notes": ["Relaxed Na₂SO₄: space group Fddd, 14 atoms in the primitive cell, 12.93 Å³ per atom, 2.61 g/cm³", "Neighbours: Na has 6 O (2 at 2.35, 2 at 2.45 and 2 at 2.55 Å). S has 4 O at 1.48 Å. O has 1 S at 1.48 Å and 3 Na (1 at 2.35, 1 at 2.45 and 1 at 2.55 Å). The shortest Na–Na distance is 3.22 Å.", "Formation energy: −1.901 eV per atom, from bcc Na (space group Im-3m), orthorhombic S₈ (space group Fddd) and O₂ molecules.", "Magnetism: no moments.", "r²SCAN had relaxed the crystal to 12.48 Å³ per atom.", "Band gap (B3LYP): 7.17 eV, indirect, from a point near k = (0, 0.29, 0) to Γ. At their nearest, the two edges' k-points lie 0.18 Å⁻¹ apart. The least direct gap is 7.19 eV, at Γ. On this structure r²SCAN's gap is 5.77 eV, and its least direct gap is 5.79 eV. Here k is in the reciprocal axes of the conventional cell."]}, "run_times": {"this_calculation": ["r²SCAN single point, 4 runs (14 atoms): from 2 s (3×3×3 k-mesh) to 10 s (63 k-points, spin-polarised) on 4 vCPUs (AMD EPYC), summing to 23 s.", "r²SCAN relaxation (14 atoms, 63 k-points, 4 steps): 9 s on 4 vCPUs (AMD EPYC).", "B3LYP relaxation (14 atoms, 3×3×3 k-mesh, 5 steps): 2.8 min on 16 vCPUs (AMD EPYC).", "r²SCAN single point with band energies (14 atoms, 63 k-points, bands at 89 k-points): 3 s on 16 vCPUs (AMD EPYC).", "r²SCAN single point with band energies (14 atoms, 63 k-points, bands at 18 k-points): 4 s on 4 vCPUs (AMD EPYC).", "B3LYP single point with band energies (14 atoms, 32 k-points, bands at 2 k-points): 15 s on 16 vCPUs (AMD EPYC).", "Together these used 51 vCPU-minutes."]}}